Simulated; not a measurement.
{"formula": "FeO", "space_group": "P2_1/m", "property": "relaxed structure and ground state", "method": {"name": "AM05", "program": "VASP 6.6.1", "in_general": "The crystal is relaxed with density functional theory in VASP, a plane-wave PAW code, using AM05, a GGA functional, with spin. DFT starts from a learned potential's guess (PET-MAD or PET-OMat) where that lies near the starting structure, and from the starting structure too where the guess goes far. A few collinear magnetic orders are tried wherever a moment survives, and the relaxation keeps the starting symmetry unless such an order lowers it. All this is at 0 K, for perfectly ordered crystals, without zero-point energy, spin–orbit coupling, a Hubbard U or long-range dispersion forces. VASP gives the energies, forces and stresses, and our own optimiser moves the atoms and the cell, with the stress corrected for the finite cutoff.", "caveats": ["The ground state's runs didn't search the filling of the open d or f shell, so a state of lower energy, perhaps with a gap, may have been missed.", "Real wüstite lacks some of its Fe. This is ideal FeO, starting from the slightly rhombohedral cell that was measured at 10 K."]}, "caution": "Some of these results are doubtful; see the notes after them.", "structure": {"cell": {"a": 2.986, "b": 2.89, "c": 4.328, "beta": 95.98}, "sites": [["Fe", "2e", 0.2021, 0.25, 0.2136], ["O", "2e", 0.2827, 0.25, 0.7241]], "relaxed_in": "AM05", "starting_structure": "a measured one from the Crystallography Open Database", "before_relaxation": {"space_group": "R-3m", "cell": {"a": 3.037, "c": 7.553}, "sites": [["Fe", "3a", 0, 0, 0], ["O", "3b", 0, 0, 0.5]]}}, "values": {"volume_Å3_per_atom": 9.29, "density_g_per_cm3": 6.42, "band_gap_eV": 0.0, "magnetic_order": "antiferromagnetic", "net_spin_moment_μB_per_formula_unit": 0.0, "largest_atomic_spin_moment_μB": 3.24}, "measured": ["Measured at 10 K, in space group R-3m: a = 3.037 Å and c = 7.553 Å (Fjellvåg et al., American Mineralogist 87, 347, 2002; COD 9002669). The relaxed volume is 7.7% smaller. The relaxed crystal is less symmetric than the measured one: its cell's shape differs by strains of up to 5.9%, and its atoms are displaced by up to 0.20 Å. The measured crystal has half as many atoms in its primitive cell."], "notes_on_the_results": {"notes": ["Relaxed FeO: space group P2_1/m, 4 atoms in the primitive cell, 9.29 Å³ per atom, 6.42 g/cm³", "The crystal began in space group R-3m with 2 atoms in the primitive cell, and lost some of that symmetry.", "Neighbours: Fe has 6 O at 2.08 to 2.20 Å and 2 Fe at 2.55 Å [FeO₆ octahedron, angles 82 to 106°]. O has 6 Fe at 2.08 to 2.20 Å.", "Elemental O couldn't be calculated in AM05, so there is no formation energy.", "Magnetism: antiferromagnetic, with no net moment. Spins are parallel out to 3.06 Å, and opposed in all of the Fe–Fe pairs at 3.21 Å and in all at 3.24 Å. The spins form (001) layers 1.8 to 2.5 Å apart, two up and two down. The pairs that O bridges at over 140° are Fe–O–Fe at 4.16 Å (165°), all parallel; and Fe–O–Fe at 4.33 Å (167°), all opposed. The moments within atomic spheres, whose radii are about 0.4 of each atom's shortest bond and so grow with it, are Fe ±3.24, O ±0.22 μB.", "This is the lowest state found from 13 collinear starts. On one structure from earlier in the search, far from the final one, rougher runs with fewer k-points give the states these energies in meV per Fe, by the share of Fe–Fe pairs that are opposed: none at 2.89 Å, all at 3.07 Å and all at 4.21 Å, −77; none at 2.89 Å, half at 3.07 Å and half at 4.21 Å, −59; parallel, 0; this order (1/3 at 2.89 Å, 1/3 at 3.07 Å and 1/3 at 4.21 Å), +14.7. With each relaxed and with the full k-points, this state lies 63 meV per Fe below parallel spins. The order that is lowest in the list ends 12.1 meV per Fe above this one. It seems to lack the change of structure that this one has. So that difference may be no coupling of the spins, and the pattern of the opposed spins is in doubt. The list leaves out further states, from +38 up.", "This order ends lower than in the list, after a relaxation that strains the crystal by up to 3.0% and shifts atoms by up to 0.20 Å.", "Parallel spins gain 30 meV per Fe by a distortion that changes the crystal's symmetry, to which an opposed order led, and the comparison allows for that.", "Band gap (AM05): none, so it is a metal. The density of states at the Fermi level, averaged over about 0.1 eV, is 0.51 per eV per atom."], "on_the_method": {"caveats": ["The order that is lowest in the list ends 12.1 meV per Fe above this one. It seems to lack the change of structure that this one has. So that difference may be no coupling of the spins, and the pattern of the opposed spins is in doubt."]}}, "run_times": {"this_calculation": ["VASP, AM05 single point, 21 runs: from 10 s (2 atoms, 784 k-points, spin-polarised, light settings) to 3.5 min (8 atoms, 600 k-points, spin-polarised) on 16 vCPUs, summing to 14 min.", "The learned potential PET-OMat, finite-difference Hessian to precondition DFT's relaxation, 13 runs: from 5 s (2 atoms) to 11 s (4 atoms) on 4 vCPUs, summing to 2.1 min.", "VASP, AM05 relaxation, 13 runs (spin-polarised): from 91 s (4 atoms, 500 k-points, 5 steps) to 34 min (8 atoms, 600 k-points, 13 steps) on 16 vCPUs, summing to 97 min.", "VASP, AM05 single point with band energies (8 atoms, 600 k-points, bands at 416 k-points, spin-polarised): 6.0 min on 16 vCPUs (AMD EPYC).", "Together these used 31 vCPU-hours."]}}